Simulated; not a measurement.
{"formula": "RbVTe2", "space_group": "C2/c", "property": "relaxed structure and formation energy", "method": {"name": "r²SCAN+rVV10", "program": "dft"}, "notes": ["A learned potential took the relaxation's first steps, and DFT finished it. No distortion of lower symmetry was looked for, except any that an order of spins or orbitals brings, so the crystal may be unstable against one.", "The values with spin–orbit coupling rest on a further run, with no atom moved and the spins started along c. All the others leave it out.", "The hull is built from a list of measured and predicted phases of these elements, in the same method. Most of those were relaxed by a learned potential and then loosely by DFT, which in a few left the potential's cell as it was.", "In our tests the cohesive energies of 22 transition metals missed by 0.4 eV per atom on average, and a compound carries its elements' errors in proportion.", "The formation energy is relative to bcc Rb, bcc V and trigonal Te.", "r²SCAN+rVV10 can give a metal moments that are too large, or that the real one lacks, and can choose the wrong order."], "caution": "Some of these results are doubtful; see the notes after them.", "structure": {"cell": {"a": 7.854, "b": 12.972, "c": 6.3, "beta": 114.96}, "sites": [["Rb", "4e", 0, 0.1393, 0.25], ["V", "4e", 0, 0.4978, 0.25], ["Te", "8f", 0.2052, 0.3845, 0.1076]], "relaxed_in": "r²SCAN+rVV10", "before_relaxation": {"source": "a calculated one, made by putting other elements into a structure from the Materials Project or the Crystallography Open Database and relaxing it with the learned potential PET-OMat", "space_group": "C2/c", "cell": {"a": 8.19, "b": 13.217, "c": 6.115, "beta": 112.46}, "sites": [["Rb", "4e", 0, 0.1385, 0.25], ["V", "4e", 0, 0.5009, 0.25], ["Te", "8f", 0.1974, 0.3889, 0.1027]]}}, "values": {"formation_energy_eV_per_atom": -0.774, "energy_above_hull_meV_per_atom": 59, "cohesive_energy_eV_per_atom": 3.47, "band_gap_eV": 0.0, "states_at_fermi_level_per_eV_per_atom": 0.15, "unenhanced_sommerfeld_coefficient_mJ_per_K2_per_mol_of_atoms": 0.35, "density_g_per_cm3": 4.47, "volume_Å3_per_atom": 36.37, "magnetic_order": "ferromagnetic", "kind_of_order_is_decided_in_this_method": true, "net_moment_μB_per_formula_unit": 2.0, "formation_energy_with_spin_orbit_eV_per_atom": -0.768, "band_gap_with_spin_orbit_eV": 0.0, "states_at_fermi_level_with_spin_orbit_per_eV_per_atom": 0.15, "dimensions_of_bonding": 3, "is_polar": false, "nearest_neighbours_Å": {"V–Te": 2.6, "Rb–Te": 3.73}, "neighbours": {"Rb": "8 Te at 3.73 to 3.92 Å", "V": "4 Te (2 at 2.60 and 2 at 2.63 Å) and 2 V at 3.15 Å [VTe₄ tetrahedron, angles 106 to 112°]", "Te": "2 V at 2.60 and 2.63 Å (74° apart) and 4 Rb at 3.73 to 3.92 Å"}, "lowest_mixture_of_other_formulas": [{"formula": "Rb2Te2", "space_group": "Pbam", "share_of_atoms": 0.5, "formation_energy_eV_per_atom": -1.033, "structure_is_from": "the Materials Project"}, {"formula": "VTe", "space_group": "P6_3/mmc", "share_of_atoms": 0.5, "formation_energy_eV_per_atom": -0.633, "structure_is_from": "the Materials Project"}], "energy_above_that_mixture_meV_per_atom": 59}, "notes_on_the_results": {"notes": ["The states at the Fermi level are averaged over about 0.1 eV. Its bands overlap so little that this average may be what gives it most of them, so they and the Sommerfeld coefficient are only rough.", "Through its 4 Te, V shares edges with 2 V. That count leaves out Rb.", "Another structure of this formula, one built by analogy with a form of RbVSe₂, in space group Fddd, lies 6 meV per atom above the crystal.", "It has no gap, as the valence and conduction bands overlap, by at least 0.10 eV.", "With spin–orbit coupling it has no gap, as the valence and conduction bands, of both spins together, overlap by at least 0.09 eV. Without it there is none, as they overlap by at least 0.10 eV. The two overlaps come from different k-points, so a change in them needn't all be the coupling's.", "Its bands, in r²SCAN+rVV10, touch or overlap only slightly, and that functional can close a real gap."], "on_the_method": {"known_error": "On compounds with a large volume per atom in our tests, it missed measured formation enthalpies by 0.06 eV per atom and volumes by 1.7% on average. Its competing phases and elements may have used any of our builds. Put on one zero, their energies agreed within 0.13 meV per atom in nine of ten, but about one magnetic run in fifty ended in another state."}}, "run_times": {"relaxation_and_ground_state": ["r²SCAN+rVV10 single point, 2 runs (8 atoms): 12 s (120 k-points, light settings) and 20 s (36 k-points, spin-polarised) on 4 vCPUs (AMD EPYC).", "r²SCAN+rVV10 single point, 11 runs (spin-polarised, light settings): from 11 s (8 atoms, 120 k-points) to 37 s (32 atoms, 40 k-points) on 16 vCPUs (AMD EPYC), summing to 3.3 min.", "r²SCAN+rVV10 relaxation, 6 runs (spin-polarised): from 22 s (8 atoms, 80 k-points, 7 steps) to 2.6 min (32 atoms, 96 k-points, 4 steps) on 16 vCPUs (AMD EPYC), summing to 6.7 min.", "r²SCAN+rVV10 single point, 2 runs (spin-polarised, light settings): 26 s (8 atoms, 120 k-points) and 30 s (16 atoms, 60 k-points) on 16 vCPUs (AMD EPYC).", "r²SCAN+rVV10 single point with band energies, 4 runs (8 atoms, 384 k-points, spin-polarised): from 32 s (bands at 26 k-points) to 44 s (bands at 256 k-points) on 16 vCPUs (AMD EPYC), summing to 2.5 min.", "r²SCAN+rVV10 single point with density of states (8 atoms, 80 k-points, 640-point k-mesh for the density of states, spin-polarised): 42 s on 16 vCPUs (AMD EPYC).", "r²SCAN+rVV10+SOC single point with density of states (8 atoms, 80 k-points, 640-point k-mesh for the density of states): 3.1 min on 16 vCPUs (AMD EPYC).", "r²SCAN+rVV10+SOC single point with band energies (8 atoms, 80 k-points, bands at 16 k-points): 31 s on 16 vCPUs (AMD EPYC).", "Together these used 4.8 vCPU-hours."]}}